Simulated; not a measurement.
{"formula": "ZrSiO4", "space_group": "I4_1/amd", "property": "a dopant's or impurity's charge states, levels and formation energy", "of": {"defect": "S on O's site"}, "series": ["Guests on O's site in ZrSiO4 (I4_1/amd)", "S on O's site in different crystals"], "results": {"r²SCAN": {"method": {"name": "r²SCAN supercell at one k-point, searched from several starting structures in PBEsol, corrected for its size, and set against HSE06's band edges, with the energies of the states that are stable or nearly so from a larger supercell of 252 atoms", "program": "VASP 6.6.1 for the supercells and the alignment of the band edges, and our DFT code for the host's permittivities, gap in HSE06 and competing phases, with our own scripts for the search, the relaxations and the size correction", "known_error": "As it's run here, against 16 measured levels of s and p elements on a site (12 in Si or Ge), this method was 0.09 eV off on average, or 7% of the gap (34% at worst), where guessing mid-gap is 31% off. That passed our mark. It gave no value for 2 more. The tests of the method as it's run here weren't blind: the calculation, and our rules for which values count, were refined after results on those cases had been seen, though nothing was fitted to them. Formation energies were checked only for 8 interstitial 3d metals in Si, and were 0.43 eV (16%) from measured ones on average, and mostly too low.", "formation_energies": "They are VASP's, all lowered by 0.13 eV, which is our DFT code's difference from it on single points at a charge of 0, each with its own elements. That is because VASP's PAW files here are lighter."}, "values": {"host_band_gap_in_HSE06_eV": 6.45, "stable_charges": [4, 2, 0], "further_charges_may_be_stable": true, "transition_levels": [{"charges": "+4/+2", "above_valence_band_eV": 1.35, "below_conduction_band_eV": 5.09}, {"charges": "+2/0", "above_valence_band_eV": 1.7, "below_conduction_band_eV": 4.75}], "formation_energy_with_fermi_level_at_valence_band_top_eV": {"+4": -3.6, "+3": -1.73, "+2": -0.89, "+1": 0.86, "0": 2.5}, "formation_energy_with_fermi_level_in_mid_gap_eV": 2.5, "growth_for_these_energies": {"favours_the_defect": "most", "chemical_potentials_from_elements_at_0_K_eV": {"S": -0.29, "O": -3.34}, "in_equilibrium_with": ["solid ZrS₂ from the Materials Project", "solid SiO₂ from the Materials Project"]}, "capture_of_a_carrier": {"charge_before": 2, "captures": "electron", "zero_phonon_line_eV": 4.7, "relaxation_energy_eV": 2.69, "mean_phonon_energy_meV": 59, "huang_rhys_factor": 45.4, "classical_barrier_to_nonradiative_capture_eV": 0.37, "emission_peak_if_radiative_eV": 2.01, "emission_width_at_300_K_eV": 1.04}}, "bader_charges": {"method": "Bader's partition of r²SCAN's density in our DFT code, on VASP's structures and spins, in units of e. They are usually much smaller than formal charges.", "by_the_cell's_charge": {"+4": {"guest": 1.15, "atom_that_it_replaces": -1.52, "nearest_neighbours": [{"element": "O", "count": 2, "mean_charge": -1.4, "in_the_perfect_crystal": -1.52}]}, "+2": {"guest": -0.18, "atom_that_it_replaces": -1.52, "nearest_neighbours": [{"element": "O", "count": 1, "mean_charge": -1.35, "in_the_perfect_crystal": -1.52}]}, "0": {"guest": -1.28, "atom_that_it_replaces": -1.52, "nearest_neighbours": [{"element": "Zr", "count": 2, "mean_charge": 2.68, "in_the_perfect_crystal": 2.77}, {"element": "Si", "count": 1, "mean_charge": 3.26, "in_the_perfect_crystal": 3.32}]}, "−2": {"guest": -1.11, "atom_that_it_replaces": -1.52, "nearest_neighbours": [{"element": "Zr", "count": 2, "mean_charge": 2.63, "in_the_perfect_crystal": 2.77}, {"element": "Si", "count": 1, "mean_charge": 2.0, "in_the_perfect_crystal": 3.32}, {"element": "O", "count": 4, "mean_charge": -1.5, "in_the_perfect_crystal": -1.52}]}}}, "second_code": {"method": "Our DFT code repeated the stable states in r²SCAN as single points on VASP's structures and spins, with its own PAW files and its own energies of the elements. It then searched each for a lower electronic state, with the spin free and the atoms held. The structures, the band edges, any change in a larger supercell and any hydrogen-like estimate are taken from the first calculation, so those aren't checked.", "levels_above_valence_band": {"(+4/+2)": {"VASP_eV": 1.35, "dft_eV": 1.38, "difference_as_percent_of_the_gap": 0.4}, "(+2/0)": {"VASP_eV": 1.7, "dft_eV": 1.71, "difference_as_percent_of_the_gap": 0.2}}, "formation_energy_from_the_elements_in_mid_gap": {"VASP_eV": 5.68, "dft_eV": 5.55, "difference_as_percent": -2.3}, "search_by_charge": {"+4": "It found no state more than 0.05 eV lower.", "+2": "It found no state more than 0.05 eV lower.", "0": "It found no state more than 0.05 eV lower.", "−2": "It found no state more than 0.05 eV lower."}}, "g0w0": {"method": "Our DFT code ran G₀W₀ from r²SCAN, without spin–orbit coupling, on the host's own cell, with a k-mesh of 3×3×3, and on the defect's closed shells, with the supercell's 96 sites and one k-point. A closed shell's quasiparticle gives the level with the atoms held, and our own code corrects that for the cell's size, taking its charge as a point. VASP's energy of the relaxation that follows is added where an electron leaves, and subtracted where one arrives. A level that takes several electrons at once is the mean of its steps. These levels weren't converged in the cell's size or checked against measurements, and a d or f level can depend strongly on the functional from which G₀W₀ starts.", "host's_gap_eV": 7.19, "levels": {"(+4/+2)": {"r²SCAN's_level_as_percent_of_HSE06's_gap": 21, "G₀W₀'s_level_above_its_valence_band_eV": 1.45, "as_percent_of_its_gap": 20, "steps": [{"from_charge": 4, "to_charge": 3, "G₀W₀'s_level_with_the_atoms_held_eV": 5.04, "change_in_a_larger_supercell_eV": -0.22}, {"from_charge": 2, "to_charge": 3, "G₀W₀'s_level_with_the_atoms_held_eV": -0.24, "r²SCAN's_relaxation_energy_eV": 0.94, "change_in_a_larger_supercell_eV": -0.13}]}, "(+2/0)": {"r²SCAN's_level_as_percent_of_HSE06's_gap": 26, "G₀W₀'s_level_above_its_valence_band_eV": 1.97, "as_percent_of_its_gap": 27, "steps": [{"from_charge": 2, "to_charge": 1, "G₀W₀'s_level_with_the_atoms_held_eV": 4.94, "r²SCAN's_relaxation_energy_eV": 2.69, "change_in_a_larger_supercell_eV": -0.09}, {"from_charge": 0, "to_charge": 1, "G₀W₀'s_level_with_the_atoms_held_eV": 1.01, "r²SCAN's_relaxation_energy_eV": 0.78, "change_in_a_larger_supercell_eV": -0.01}]}}}}, "HSE06": {"method": {"name": "HSE06 supercell at one k-point, with the atoms relaxed from where r²SCAN left them after a search in PBEsol, and also from where the other hybrid did, and corrected for its size, with r²SCAN's changes of energy in a larger supercell of 252 atoms", "program": "Our DFT code, after the semilocal runs in VASP 6.6.1, with our own scripts for the search, the relaxations and the size correction", "known_error": "As it's run here, against 18 measured levels of s and p elements on a site (13 in Si or Ge), this method was 0.08 eV off on average, or 9% of the gap (36% at worst), and mostly too high, where guessing mid-gap is 32% off. That passed our mark. The tests of the method as it's run here weren't blind: the calculation, and our rules for which values count, were refined after results on those cases had been seen, though nothing was fitted to them."}, "values": {"host_band_gap_eV": 6.46, "stable_charges": null, "transition_levels": [{"charges": "+4/+2", "above_valence_band_eV": 1.46, "below_conduction_band_eV": 5.0}, {"charges": "+2/0", "above_valence_band_eV": 1.78, "below_conduction_band_eV": 4.68}, {"charges": "0/-2", "above_valence_band_eV": null, "below_conduction_band_eV": null}]}}, "DD-RSH-CAM": {"method": {"name": "DD-RSH-CAM supercell at one k-point, with the atoms relaxed from where r²SCAN left them after a search in PBEsol, and also from where the other hybrid did, and corrected for its size, with r²SCAN's changes of energy in a larger supercell of 252 atoms", "program": "Our DFT code, after the semilocal runs in VASP 6.6.1, with our own scripts for the search, the relaxations and the size correction", "known_error": "As it's run here, against 16 measured levels of s and p elements on a site (13 in Si or Ge), this method was 0.10 eV off on average, or 10% of the gap (42% at worst), and mostly too high, where guessing mid-gap is 31% off. That passed our mark. It gave no value for 2 more. The tests of the method as it's run here weren't blind: the calculation, and our rules for which values count, were refined after results on those cases had been seen, though nothing was fitted to them."}, "values": {"host_band_gap_eV": 8.0, "stable_charges": null, "transition_levels": [{"charges": "+4/+2", "above_valence_band_eV": 2.5, "below_conduction_band_eV": 5.5}, {"charges": "+2/0", "above_valence_band_eV": 2.75, "below_conduction_band_eV": 5.25}, {"charges": "0/-2", "above_valence_band_eV": null, "below_conduction_band_eV": null}]}}}, "formation_energy_from_the_elements_in_mid_gap": {"about": "The guest comes from its element at 0 K, and any atom that it replaces returns to its own, so no compound limits their chemical potentials. The Fermi level is in the middle of HSE06's gap, and each method has its own lowest charge there. The elements have r²SCAN's structures and magnetic orders in each method, but for weak moments and moves worth under 0.05 eV, and any change that r²SCAN found in a larger supercell is added in each. Unless it's noted otherwise, the r²SCAN and rev-vdW-DF2 values are VASP's, shifted by our DFT code's difference from it on single points in r²SCAN. The HSE06 value comes from the same code and supercells as its levels, with no dispersion forces. The rev-vdW-DF2 value comes from single points in VASP on r²SCAN's structures and spins, at each charge within 0.5 eV of the lowest in r²SCAN. HSE06's and rev-vdW-DF2's formation energies haven't been checked against measurements.", "r²SCAN": {"program": "VASP, shifted towards our DFT code", "charge": 0, "energy_eV": 5.55}, "HSE06": {"program": "our DFT code", "charge": 0, "energy_eV": 5.34, "by_charge_with_fermi_level_at_valence_band_top_eV": {"+4": -1.14, "+2": 1.78, "0": 5.34}}, "rev-vdW-DF2": {"program": "VASP, shifted towards our DFT code", "charge": 0, "energy_eV": 5.48}, "agreement": {"on_the_sign": "they agree", "spread_eV": 0.21, "spread_as_percent_of_the_mean_size": 4}}, "explaining_quantities": {"about": "These are for the first supercell, and the charges that came out stable, except those whose energy is only an estimate. Each functional relaxes from the last one's structure, and stops once it's predicted to gain under 8 meV more (16 in r²SCAN, after its first step), so distances may be a few hundredths of an Å off its own minimum, or still the last one's. One k-point can split bonds that should be equal, by as much as 6% for a soft centre in a narrow gap, and so a splitting of that size doesn't show a real distortion. A guest's move off its site may be false too. Orbitals are Kohn–Sham ones at the supercell's one k-point, which misses the band edges, and count from that functional's own valence-band top with no correction for the cell's charge, so they aren't transition levels. The nearest atoms needn't all be bonded.", "host_band_edges_on_r²SCAN's_structure_with_the_mean_potentials_aligned": {"r²SCAN": {"valence_band_top_eV": 0.0, "conduction_band_bottom_eV": 5.23}, "HSE06": {"valence_band_top_eV": -0.82, "conduction_band_bottom_eV": 5.63}}, "host_static_permittivity_in_r²SCAN_principal_values": [11.9, 12.6, 12.6], "r²SCAN": {"moments_and_shares": "within VASP's atomic spheres", "by_charge": {"+4": {"nearest_atoms_Å": {"O": [1.64]}, "guest_off_its_site_Å": 1.11, "largest_move_of_a_host_atom_Å": 0.99, "the_cell's_moment_μB": 0, "highest_filled_orbital": {"eV": 0.54, "percent_on_the_guest": 42}, "lowest_empty_orbital": {"eV": 4.13, "percent_on_the_guest": 22}}, "+2": {"nearest_atoms_Å": {"O": [1.69]}, "guest_off_its_site_Å": 0.82, "largest_move_of_a_host_atom_Å": 0.67, "the_cell's_moment_μB": 0, "highest_filled_orbital": {"eV": 0.2, "percent_on_the_guest": 30}, "lowest_empty_orbital": {"eV": 3.44, "percent_on_the_guest": 35}}, "0": {"nearest_atoms_Å": {"Si": [1.99], "Zr": [2.37, 2.48]}, "guest_off_its_site_Å": 0.37, "largest_move_of_a_host_atom_Å": 0.36, "the_cell's_moment_μB": 0, "highest_filled_orbital": {"eV": 0.86, "percent_on_the_guest": 55}, "lowest_empty_orbital": {"eV": 5.24, "percent_on_the_guest": 0}}, "-2": {"is_settled": false, "nearest_atoms_Å": {"Zr": [2.37, 2.48], "Si": [2.38], "O": [2.55, 2.76, 2.76, 2.79, 2.92, 2.92]}, "guest_off_its_site_Å": 0.26, "largest_move_of_a_host_atom_Å": 0.97, "the_cell's_moment_μB": 0, "highest_filled_orbital": {"eV": 3.09, "percent_on_the_guest": 0}, "lowest_empty_orbital": {"eV": 5.27, "percent_on_the_guest": 0}}}}, "HSE06": {"moments_and_shares": "Hirshfeld's and Voronoi's, in our DFT code", "by_charge": {"+4": {"is_settled": false, "guest_off_its_site_Å": 1.08, "largest_move_of_a_host_atom_Å": 0.99, "the_cell's_moment_μB": 0, "highest_filled_orbital": {"eV": 0.76, "percent_on_the_guest": 45}, "lowest_empty_orbital": {"eV": 5.51, "percent_on_the_guest": 28}}, "+2": {"is_settled": false, "nearest_atoms_Å": {"O": [1.67]}, "guest_off_its_site_Å": 0.79, "largest_move_of_a_host_atom_Å": 0.7, "the_cell's_moment_μB": 0, "highest_filled_orbital": {"eV": 0.38, "percent_on_the_guest": 38}, "lowest_empty_orbital": {"eV": 4.91, "percent_on_the_guest": 39}}, "0": {"is_settled": false, "nearest_atoms_Å": {"Si": [2.0], "Zr": [2.38]}, "guest_off_its_site_Å": 0.33, "largest_move_of_a_host_atom_Å": 0.36, "the_cell's_moment_μB": 0, "highest_filled_orbital": {"eV": 1.2, "percent_on_the_guest": 60}, "lowest_empty_orbital": {"eV": 6.46, "percent_on_the_guest": 3}}, "-2": {"is_settled": false, "nearest_atoms_Å": {"Zr": [2.37, 2.47], "Si": [2.38], "O": [2.54, 2.76, 2.76, 2.78, 2.92, 2.92]}, "guest_off_its_site_Å": 0.25, "largest_move_of_a_host_atom_Å": 0.97, "the_cell's_moment_μB": 0, "highest_filled_orbital": {"eV": 3.41, "percent_on_the_guest": 0}, "lowest_empty_orbital": {"eV": 6.49, "percent_on_the_guest": 0}}}}, "DD-RSH-CAM": {"moments_and_shares": "Hirshfeld's and Voronoi's, in our DFT code", "by_charge": {"+4": {"is_settled": false, "nearest_atoms_Å": {"O": [1.6]}, "guest_off_its_site_Å": 1.05, "largest_move_of_a_host_atom_Å": 1.0, "the_cell's_moment_μB": 0, "highest_filled_orbital": {"eV": 1.07, "percent_on_the_guest": 49}, "lowest_empty_orbital": {"eV": 7.12, "percent_on_the_guest": 26}}, "+2": {"is_settled": false, "nearest_atoms_Å": {"O": [1.65]}, "guest_off_its_site_Å": 0.74, "largest_move_of_a_host_atom_Å": 0.72, "the_cell's_moment_μB": 0, "highest_filled_orbital": {"eV": 0.55, "percent_on_the_guest": 43}, "lowest_empty_orbital": {"eV": 6.47, "percent_on_the_guest": 38}}, "0": {"is_settled": false, "nearest_atoms_Å": {"Si": [2.01], "Zr": [2.38, 2.48]}, "guest_off_its_site_Å": 0.2, "largest_move_of_a_host_atom_Å": 0.38, "the_cell's_moment_μB": 0, "highest_filled_orbital": {"percent_on_the_guest": 65}, "lowest_empty_orbital": {"eV": 7.99, "percent_on_the_guest": 3}}, "-2": {"is_settled": false, "nearest_atoms_Å": {"Zr": [2.36, 2.44], "Si": [2.4], "O": [2.55, 2.77, 2.79, 2.79, 2.92, 2.92]}, "guest_off_its_site_Å": 0.22, "largest_move_of_a_host_atom_Å": 0.97, "the_cell's_moment_μB": 0, "highest_filled_orbital": {"eV": 3.88, "percent_on_the_guest": 0}, "lowest_empty_orbital": {"eV": 8.01, "percent_on_the_guest": 0}}}}}, "structure": {"host": {"relaxed_in": "r²SCAN", "relaxed_by": "our DFT code", "origin_choice": 2, "cell": {"a": 6.623, "c": 5.988}, "sites": [["Zr", "4a", 0, 0.75, 0.125], ["Si", "4b", 0, 0.25, 0.375], ["O", "16h", 0, 0.066, 0.1958]], "starting_structure": "a measured one from the Crystallography Open Database"}, "defect_in_r²SCAN": {"supercell_vectors_Å": [[6.623, -6.623, 5.988], [6.623, 6.623, 5.988], [-6.623, -6.623, 5.988]], "the_16_nearest_atoms_from_the_guest_by_charge_Å": {"+4": [["O", 0.14, 0.89, 1.35], ["O", 0.82, 0.86, -1.13], ["O", 2.52, -0.22, 0.51], ["Si", -1.3, 1.87, 1.35], ["Si", 2.45, 1.02, -0.51], ["O", 0.14, -2.37, 1.34], ["Zr", -1.25, 1.15, -2.14], ["O", -1.33, 2.38, -0.15], ["Zr", -1.09, -2.46, -0.6], ["O", 1.05, -2.35, -1.02], ["O", -1.06, -1.02, -2.39], ["O", -2.31, 0.83, 2.0], ["O", 2.39, 2.25, 0.5], ["Zr", 2.25, -2.36, 0.91], ["O", -2.27, -2.25, 1.29], ["Si", -1.08, -2.33, 2.4]], "+2": [["O", 0.98, 0.87, -1.07], ["Si", -0.76, 1.59, 1.17], ["Zr", -0.84, -2.33, -0.56], ["Zr", -0.99, 1.28, -2.1], ["O", -0.95, 2.52, -0.1], ["O", 1.27, -2.2, -0.93], ["O", -0.86, -0.88, -2.41], ["O", 0.43, -2.27, 1.45], ["O", 2.64, -0.05, 0.68], ["O", 0.44, 1.6, 2.23], ["Si", 2.55, 1.15, -0.38], ["O", -2.01, 1.22, 2.08], ["O", -1.99, -2.01, 1.37], ["Si", -0.8, -2.1, 2.49], ["Zr", 2.51, -2.17, 1.02], ["O", 2.49, 2.41, 0.59]], "0": [["Si", -0.35, 1.6, 1.14], ["Zr", -0.39, -2.26, -0.58], ["Zr", -0.33, 1.32, -2.08], ["O", -0.37, -0.83, -2.47], ["O", -0.43, 2.64, -0.08], ["O", 0.89, -2.23, 1.44], ["O", 1.79, 1.41, -1.65], ["O", 0.87, 1.62, 2.2], ["O", 1.73, -2.14, -0.95], ["O", -1.57, -2.12, 1.4], ["O", 2.95, 0.08, 0.55], ["O", -1.59, 1.46, 2.15], ["O", -2.42, 1.29, -1.6], ["Si", -0.35, -2.05, 2.46], ["Si", 2.96, 1.31, -0.52], ["O", -2.45, -2.05, -0.95]], "-2, not settled": [["Zr", 0.0, -2.26, -0.72], ["Si", 0.0, 2.06, 1.19], ["Zr", 0.0, 1.18, -2.18], ["O", 0.01, 2.52, -0.41], ["O", -1.25, 1.33, 2.06], ["O", 1.25, 1.33, 2.06], ["O", 0.0, -0.96, -2.62], ["O", 1.24, -2.31, 1.28], ["O", -1.24, -2.31, 1.28], ["O", -2.12, 1.21, -1.79], ["O", 2.12, 1.21, -1.79], ["Si", 0.0, -2.23, 2.32], ["O", -2.09, -2.22, -1.11], ["O", 2.09, -2.22, -1.11], ["O", -3.28, -0.05, 0.4], ["O", 3.28, -0.05, 0.4]]}}}, "notes": {"on all the methods": ["Charges from +4 to −2 were calculated, in a supercell of 96 atoms whose images lie 11.1 Å apart. There, at one mean-value k-point, away from Γ, VASP relaxed 117 defect structures with PBEsol, and then, with r²SCAN, the best at each charge that the defect held. A relaxation stops, often at its first step in the second functional, once it is predicted to gain under 4 meV more in the first or 8 meV in the second (16 after its first step), and that gain is counted. One that runs out of steps may have up to 50 meV left. The size correction (after Kumagai and Oba) uses a static permittivity of 11.9 to 12.6 by axis. Of the structures in PBEsol, 68 began from random distortions, at charges of +4, +3, +2, +1, 0, −1 and −2, and 18 of these came to no usable end. Where PBEsol left other forms near the best there, the lowest few were relaxed in r²SCAN too. Last, ten in PBEsol began from the best structure of a nearby charge. That stage, with its finds carried to nearby charges, lowered the first supercell's own state by 1.29 eV at +4 and 0.42 eV at +3.", "An electron that might trap itself beside it wasn't sought.", "Only the nearest neighbours are listed, so longer bonds may be left out.", "Every value leaves out spin–orbit coupling, which in r²SCAN hardly changes the host's gap.", "The host was relaxed with its symmetry kept. On a coarser k-mesh that both codes took, VASP's gap with the supercell's PAW files differs from our DFT code's in HSE06 by +0.007 eV (+0.1%), and in DD-RSH-CAM by +0.024 eV (+0.3%).", "DD-RSH-CAM's share of exact exchange comes from the electronic permittivity in r²SCAN, and wasn't made self-consistent. Fitted to the screening in the random-phase approximation on r²SCAN's bands, its inverse range is 1.47 Å⁻¹.", "The search can still miss a lower structure. In 91 settled defects of a random sample, twelve further random starting structures at each charge that they held lowered the least energy at some Fermi level by over 0.1 eV in 11, in r²SCAN's first supercell. The median of those falls was 0.4 eV (17% of the gap), and the largest 1.9 eV. Counting unstable charges too, 27 of 424 states fell by over 0.1 eV. This record's values include no such further random structures.", "At a charge of +3, the stage with random starts replaced the search's earlier state, for a gain of under 0.5 eV. That earlier state didn't go on to any larger supercell or hybrid, where it could be the lower. ", "To scale any error here, 0.1 eV is 1.6% of this crystal's gap in HSE06. The tests and other runs of ours that the methods' notes cite mostly used earlier builds of the programs."], "on r²SCAN": ["Aligned by the mean electrostatic potential, HSE06's valence-band top lies 0.82 eV below r²SCAN's, and its conduction-band bottom 0.40 eV above r²SCAN's, whose gap is 5.23 eV with the supercell's settings. Unless it is said below, a deep level stays put while those edges move, so its depth changes by that edge's shift.", "With r²SCAN, VASP also relaxed the states that are stable or nearly so in a larger supercell, of 252 atoms whose images lie 14.5 Å apart, and corrected them likewise. That changed their energies by +0.34 eV at +4, +0.12 eV at +3, −0.01 eV at +2, −0.10 eV at +1, −0.11 eV at 0, −0.09 eV at −1 and −0.03 eV at −2. The results include those changes, while the structures and the relaxation that follows a capture are the first cell's. Any other charge takes the change of the nearest one that was repeated. Counting from the valence-band top, the first cell alone gave (+4/+2) at 1.53 eV; (+2/0) at 1.75 eV; (0/−2) at 5.92 eV. Not all of that is settled. A still larger cell might move (+4/+2) and the formation energy by up to as much again, either way.", "The level (+4/+2) takes more than one electron at once (negative U), and there the charge +3 lies 0.51 eV higher. The level (+2/0) takes more than one electron at once, but there the charge +1 lies 0.06 eV higher, so near that a negative U isn't shown.", "At a charge of +2 the defect can capture an electron from the conduction-band bottom, which frees 4.70 eV. The atoms then move, by 5.4 amu^½ Å in mass-weighted distance, and give 2.69 eV to phonons, so the emission peaks at 2.01 eV. Of that relaxation, 0.34 eV is the correction for the cell's size, mostly for the ions' polarisation beyond it. The motion and its forces are only those within the cell. By the forces that set off that motion, the phonons' mean energy is 59 meV, and so the Huang–Rhys factor is 45. That makes the band 0.94 eV wide at half its height in the cold, and 1.04 eV at 300 K. The two states' parabolas cross 0.37 eV up, which is the classical barrier to capture without light. Any error in HSE06's gap passes into these energies. This capture is at the level (+2/+1), 1.75 eV above the valence-band top and 4.70 eV below the conduction-band bottom. That isn't among the levels above, since the state at a charge of +1 misses being stable by 0.06 eV where it comes nearest. Stiff modes rule the phonons' mean energy, so the Huang–Rhys factor is a lower bound. The electron is taken from its band's edge, though by this method it first traps itself in this crystal, by 0.57 eV, which would lower the zero-phonon line by as much. In our tests of an earlier version of this method in GaN, emission peaks were 0.15 to 0.9 eV too low, or 4 to 26% of its gap.", "The search stops at a charge of +4, though the defect may have more electrons to lose. So a level may be missing, and the formation energy too high where the Fermi level is low.", "At a charge of −2, but for the move of the conduction-band bottom to HSE06's, electrons are bound hardly more deeply than in the perfect crystal, if at all, and may lie on the host. So that charge isn't counted. Whether a charge more negative than 0 is stable isn't known, since that turns on an energy that this method can't give.", "These numbers aren't settled, and are only for information. With the Fermi level at the valence-band top, the formation energy came out at 8.93 eV at a charge of −1 and 14.42 eV at −2. Counted from the valence-band top, the runs put the level (0/−2) at 5.96 eV.", "O₂ is taken as no richer than at 1000 K and 1 bar, and all else is at 0 K. With the Fermi level less than 0.90 eV above the valence-band top its energy is below zero, so it would form until it had pushed the Fermi level back.", "The size correction reaches 2.4 eV in the first supercell, so the energy at a charge of +4 is less sure. HSE06 often makes so wide a gap too narrow, by a few tenths of an eV or, in the widest, by over 2 eV, so levels may lie further from one edge or both than is given, and one just inside the true gap may be missed. The edges' error also passes into the formation energies of charged states, and of those with a shallow or localised carrier.", "The chemical potentials rest on energies at 0 K in r²SCAN, by our DFT code, of the elements, the host and any competing phases, each relaxed within its symmetry and searched for lower magnetic states in small cells. Those phases were picked from lists of known and predicted crystals by earlier calculations and learned potentials' estimates, so one may have been missed. Unmeasured cells that seem to be only the host with a little of the guest weren't counted.", "The formation energy depends only on the difference between the two chemical potentials, and other pairs may give the same.", "Between the charges 0 and −2 this S's Bader charge changes by only 0.17 e, so the carriers that make that difference probably lie mostly on the host's atoms."], "on HSE06": ["Our DFT code then relaxed the perfect cell and eight of the defect's structures in HSE06, on the same lattice. The perfect cell's atoms moved by up to 0.01 Å, which gained 0.01 eV, and the defect's structures were given the same moves beforehand. The valence-band top and the gap of 6.46 eV are HSE06's by our DFT code for the crystal's own cell, whose atoms were relaxed likewise, but on a k-mesh and with its symmetry kept. That widened the gap by 0.01 eV.", "The study in r²SCAN has these doubts. At a charge of −2, but for the move of the conduction-band bottom to HSE06's, electrons are bound hardly more deeply than in the perfect crystal, if at all, and may lie on the host. So that charge isn't counted. Whether a charge more negative than 0 is stable isn't known, since that turns on an energy that this method can't give. The hybrid started only from its structures and what those became in the other hybrid, so a level beside a charge of −2 isn't settled here either.", "At each structure's end our DFT code searched for a lower electronic state, with the net spin free. The atoms were held in that search, so it can miss a state that is lower only once they have moved. For the states that count it found none more than 0.03 eV lower.", "At a charge of +1 the defect was also relaxed from the structure and spin that it has in DD-RSH-CAM, which gave no clearly lower state that it holds tightly.", "With r²SCAN, VASP also relaxed the states that are stable or nearly so in a larger supercell, of 252 atoms whose images lie 14.5 Å apart, and corrected them likewise. That changed their energies by +0.34 eV at +4, +0.12 eV at +3, −0.01 eV at +2, −0.10 eV at +1, −0.11 eV at 0, −0.09 eV at −1 and −0.03 eV at −2. HSE06 wasn't run in that cell, and its energies at those charges are given the same changes. A still larger cell might move a level by up to as much again, either way. Any other charge takes the change of the nearest one that was repeated.", "As the Fermi level rises through the gap, the defect's charge seems to go from +4 to +2, then 0, then −2. (+4/+2) lies 1.46 eV above the valence-band top and 5.00 eV below the conduction-band bottom. It takes more than one electron at once (negative U), and there the charge +3 lies 0.62 eV higher. (+2/0) lies 1.78 eV above the valence-band top and 4.68 eV below the conduction-band bottom. It takes more than one electron at once (negative U), and there the charge +1 lies 0.25 eV higher. (0/−2) isn't settled, and came out 5.99 eV above the valence-band top and 0.47 eV below the conduction-band bottom. It takes more than one electron at once (negative U), and there the charge −1 lies 0.57 eV higher.", "Counting from the valence-band top, the study from r²SCAN's energies, in HSE06's gap of 6.45 eV on r²SCAN's structure, has (+4/+2) at 1.35 eV; (+2/0) at 1.70 eV; (0/−2) at 5.96 eV. Not all of that study's levels are settled.", "The defect's own relaxation in HSE06 gained 0.04 eV at +4, 0.03 eV at +3, 0.02 eV at +2, 0.02 eV at +1, 0.02 eV at 0, 0.01 eV at −1 and 0.01 eV at −2.", "The following capture's numbers are only for information, and aren't settled, since one of its two states isn't counted as stable. At a charge of +2 the defect can capture an electron from the conduction-band bottom, which frees 4.43 eV. The atoms then move, by 5.4 amu^½ Å in mass-weighted distance, and give 2.71 eV to phonons, so the emission peaks at 1.72 eV. Of that relaxation, 0.33 eV is the correction for the cell's size, mostly for the ions' polarisation beyond it. The motion and its forces are only those within the cell. By the forces that set off that motion, the phonons' mean energy is 62 meV, and so the Huang–Rhys factor is 44. That makes the band 0.97 eV wide at half its height in the cold, and 1.06 eV at 300 K. The two states' parabolas cross 0.27 eV up, which is the classical barrier to capture without light. Any error in HSE06's gap passes into these energies. This capture is at the level (+2/+1), 2.03 eV above the valence-band top and 4.43 eV below the conduction-band bottom. That isn't among the levels above, since the state at a charge of +1 misses being stable by 0.25 eV where it comes nearest.", "The search stops at a charge of +4, though the defect may have more electrons to lose. So a level may be missing where the Fermi level is low.", "HSE06 often makes so wide a gap too narrow, by a few tenths of an eV or, in the widest, by over 2 eV, so levels may lie further from one edge or both than is given, and one just inside the true gap may be missed."], "on DD-RSH-CAM": ["Our DFT code then relaxed the perfect cell and eight of the defect's structures in DD-RSH-CAM, on the same lattice. The perfect cell's atoms moved by up to 0.01 Å, which gained 0.12 eV, and the defect's structures were given the same moves beforehand. The valence-band top and the gap of 8.00 eV are DD-RSH-CAM's by our DFT code for the crystal's own cell, whose atoms were relaxed likewise, but on a k-mesh and with its symmetry kept. That narrowed the gap by 0.01 eV. DD-RSH-CAM's share of exact exchange falls from 100% at short range to 26% at long range, which is the inverse of the crystal's electronic permittivity, and is half way between at 0.3 Å. Where a band edge is made of d levels whose shell isn't full, DD-RSH-CAM's gap can be far too wide: by 1 to 3 eV in the monoxides from MnO to NiO (Liu et al., 2020, J. Phys.: Condens. Matter 32, 015502). In our tests it is 0.7 eV too wide in TiO₂, whose shell is empty, and in LiCoO₂, whose cobalt has no moment, it is 6.5 eV where HSE06 gives 4.2.", "The study in r²SCAN has these doubts. At a charge of −2, but for the move of the conduction-band bottom to HSE06's, electrons are bound hardly more deeply than in the perfect crystal, if at all, and may lie on the host. So that charge isn't counted. Whether a charge more negative than 0 is stable isn't known, since that turns on an energy that this method can't give. The hybrid started only from its structures and what those became in the other hybrid, so a level beside a charge of −2 isn't settled here either.", "At each structure's end our DFT code searched for a lower electronic state, with the net spin free. The atoms were held in that search, so it can miss a state that is lower only once they have moved. For the states that count it found none more than 0.03 eV lower.", "At a charge of +1 the defect was also relaxed from the structure and spin that it has in HSE06, which gave no clearly lower state that it holds tightly.", "With r²SCAN, VASP also relaxed the states that are stable or nearly so in a larger supercell, of 252 atoms whose images lie 14.5 Å apart, and corrected them likewise. That changed their energies by +0.34 eV at +4, +0.12 eV at +3, −0.01 eV at +2, −0.10 eV at +1, −0.11 eV at 0, −0.09 eV at −1 and −0.03 eV at −2. DD-RSH-CAM wasn't run in that cell, and its energies at those charges are given the same changes. A still larger cell might move a level by up to as much again, either way. Any other charge takes the change of the nearest one that was repeated.", "As the Fermi level rises through the gap, the defect's charge seems to go from +4 to +2, then 0, then −2. (+4/+2) lies 2.50 eV above the valence-band top and 5.50 eV below the conduction-band bottom. It takes more than one electron at once (negative U), and there the charge +3 lies 0.67 eV higher. (+2/0) lies 2.75 eV above the valence-band top and 5.25 eV below the conduction-band bottom. It takes more than one electron at once (negative U), and there the charge +1 lies 0.25 eV higher. (0/−2) isn't settled, and came out 7.12 eV above the valence-band top and 0.88 eV below the conduction-band bottom. It takes more than one electron at once (negative U), and there the charge −1 lies 0.58 eV higher.", "Counting from the valence-band top, the study from r²SCAN's energies, in HSE06's gap of 6.4 eV, has (+4/+2) at 1.35 eV; (+2/0) at 1.70 eV; (0/−2) at 5.96 eV. That puts (+4/+2) 5.09 eV, (+2/0) 4.75 eV and (0/−2) 0.49 eV below HSE06's conduction-band bottom. Not all of that study's levels are settled.", "The defect's own relaxation in DD-RSH-CAM gained 0.14 eV at +4, 0.12 eV at +3, 0.08 eV at +2, 0.08 eV at +1, 0.06 eV at 0, 0.02 eV at −1 and 0.03 eV at −2.", "The following capture's numbers are only for information, and aren't settled, since one of its two states isn't counted as stable. At a charge of +2 the defect can capture an electron from the conduction-band bottom, which frees 5.00 eV. The atoms then move, by 6.0 amu^½ Å in mass-weighted distance, and give 2.82 eV to phonons, so the emission peaks at 2.18 eV. Of that relaxation, 0.35 eV is the correction for the cell's size, mostly for the ions' polarisation beyond it. The motion and its forces are only those within the cell. By the forces that set off that motion, the phonons' mean energy is 62 meV, and so the Huang–Rhys factor is 45. That makes the band 0.99 eV wide at half its height in the cold, and 1.08 eV at 300 K. The two states' parabolas cross 0.42 eV up, which is the classical barrier to capture without light. Any error in DD-RSH-CAM's gap passes into these energies. This capture is at the level (+2/+1), 3.00 eV above the valence-band top and 5.00 eV below the conduction-band bottom. That isn't among the levels above, since the state at a charge of +1 misses being stable by 0.25 eV where it comes nearest.", "The search stops at a charge of +4, though the defect may have more electrons to lose. So a level may be missing where the Fermi level is low."]}, "run_times": ["HSE06 single point, with a search for lower states, in our DFT code, 2 runs (96 atoms): 385 to 895 s each on 8 vCPUs (AMD EPYC, Intel Xeon).", "HSE06 relaxation, with a search for lower states, in our DFT code, 9 runs (96 atoms): 219 to 2,135 s each on 8 vCPUs (AMD EPYC, Intel Xeon).", "HSE06 band edges of the host in our DFT code (12 atoms): 14 s on 16 vCPUs (AMD EPYC).", "HSE06 relaxation of the host's own cell in our DFT code (12 atoms): 37 s on 8 vCPUs (Intel Xeon).", "HSE06 band edges of the host in our DFT code (12 atoms): 145 s on 8 vCPUs (Intel Xeon).", "DD-RSH-CAM single point, with a search for lower states, in our DFT code, 2 runs (96 atoms): 680 to 688 s each on 8 vCPUs (AMD EPYC).", "DD-RSH-CAM relaxation, with a search for lower states, in our DFT code, 9 runs (96 atoms): 500 to 3,392 s each on 8 vCPUs (AMD EPYC, Intel Xeon).", "DD-RSH-CAM band edges of the host in our DFT code (12 atoms): 18 s on 16 vCPUs (AMD EPYC).", "DD-RSH-CAM relaxation of the host's own cell in our DFT code (12 atoms): 68 s on 8 vCPUs (AMD EPYC).", "DD-RSH-CAM band edges of the host in our DFT code (12 atoms): 216 s on 8 vCPUs (Intel Xeon).", "HSE06 single point of a reference in our DFT code, 2 runs (2 to 32 atoms): 10 to 114 s each on 8 vCPUs (AMD EPYC).", "r²SCAN single point, with a search for lower states, in our DFT code, 5 runs (96 atoms): 43 to 136 s each on 8 vCPUs (AMD EPYC, Intel Xeon).", "r²SCAN single point of a reference in our DFT code, 2 runs (2 to 32 atoms): 9 to 12 s each on 8 vCPUs (AMD EPYC).", "G₀W₀ of the host in our DFT code (12 atoms): 8 s on 16 vCPUs (AMD EPYC).", "G₀W₀ of a doped supercell in our DFT code, 4 runs (96 atoms): 67 to 95 s each on 16 vCPUs (AMD EPYC)."]}